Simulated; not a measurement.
{"reaction": "[GaH2(NEt2)]2 → 2 GaH2(NEt2)", "what": "Splitting the dimer of (diethylamido)dihydridogallium, in the gas", "ligands": {"NEt2": "diethylamido"}, "about": "Each species is calculated as one uncharged molecule in vacuum, in its lowest form found, whatever its form in a real solid, liquid or vapour. Molecules are chosen to fill series, and some have never been made.", "series": ["Splitting the dimer of MH2(NEt2), in the gas", "Splitting the dimer of Ga(NEt2)Z2, in the gas", "Splitting the dimer of GaH2Z, in the gas"], "method": {"program": "The DFT code, in Gaussian basis sets, with all electrons and scalar relativity (X2C).", "structures": "Shapes, conformers and spins were searched with the learned potential OrbMol-v2. The lowest few of each spin were then relaxed in PBE0-D3(BJ), which also gave the harmonic vibrations. That used x2c-TZVPPall on C and H, and the energies' basis on other atoms.", "energies": "Single points on those structures, each with a search for lower electronic states, in x2c-TZVPPall (quadruple zeta from K on) with added diffuse functions, and with no counterpoise correction. Open shells are unrestricted, and so is a singlet where that lowers it. Each species has the spin that is lowest in ωB97M-V, which is the main method. ωB97M(2) is a double hybrid.", "CCSD(T)": "On restricted Hartree–Fock orbitals, in x2c-TZVPPall, plus MP2's change on going to x2c-QZVPPall with added diffuse functions. Hf to Hg instead have cc-pwCVTZ-PP and cc-pwCVQZ-PP, with core potentials. The valence is correlated, with any shells just under it, and the rest is frozen. It isn't extrapolated to a complete basis.", "thermal_terms": "An ideal gas at 1 bar, of rigid rotors with PBE0-D3(BJ)'s unscaled harmonic vibrations. The entropy of modes under about 100 cm⁻¹ is damped by Grimme's formula. Only one conformer counts, so entropies and free energies of floppy molecules are rough. All the methods share these terms, and the spin–orbit shift.", "charges_and_bond_orders": "Intrinsic charges and spin populations come from the DFT code's own form of intrinsic atomic orbitals, and bond orders are Wiberg–Mayer indices in similar orbitals.", "spin_orbit_coupling": "Only degenerate radicals' first-order lowering is counted, from their PBE0 orbitals, or for a free atom from the DFT code's built-in PBE atom."}, "check_against_measurements": "This reaction counts as unchecked, as the check had too few cases like it. On 20 measured enthalpies of splitting dimers (halides of Li, Na, K, Al, Ga, In, Sn and Fe, and Al2Me6), ωB97M-V is off by a mean of 5 kJ/mol (3.1%), and passes the marks that were set beforehand.", "check_of_the_search": "Of 139 random reactions that were searched again, with 2.5 times the effort and other random starts, 0 of 263 species and 2 of 32 saddles came out over 4 kJ/mol lower. The largest fall in a barrier was 41 kJ/mol (13%). The reaction enthalpies moved by a mean of 0.1 kJ/mol (0.04%). That leaves out 1 whose repeat hadn't ended.", "products_less_reactants": {"enthalpy_at_298_K_kJ_per_mol": {"ωB97M-V": 196.1, "PBE0-D3(BJ)": 189.8, "r²SCAN-D4": 191.7, "ωB97M(2)": 197.6, "CCSD(T)": 200.6}, "agreement": "The 5 values agree on its sign. They span 11 kJ/mol, or 5% of ωB97M-V's.", "its_parts_kJ_per_mol": {"ωB97M-V electronic energy": 204.5, "spin–orbit shift": 0.0, "PBE0-D3(BJ) zero-point energy": -11.1, "heating to 298 K": 2.7}, "PBE0-D3(BJ)_entropy_at_298_K_J_per_mol_K": 226, "ωB97M-V_Gibbs_energy_at_1_bar_kJ_per_mol": {"298 K": 129, "500 K": 84, "700 K": 40}, "D3(BJ)_dispersion's_part_of_PBE0's_value_kJ_per_mol": 32.7}, "ceilings_on_the_rate": {"method": "A rough ceiling, as no path was searched: the equilibrium constant, times the rate at which the two products would rejoin if every collision of hard spheres 5 Å across did so, and at most kT/h. A barrier to rejoining, a change of spin or the need to line up makes the real rate lower, perhaps by powers of ten. It's the forward rate alone, in the high-pressure limit, so a small molecule at a reactor's pressure can be far slower, and a surface far faster. The rates aren't checked against measurements, and an error of 10 kJ/mol changes one 8-fold at 300 °C. The methods share their entropies, whose error can be tenfold too, and isn't in the spread.", "200 °C": {"log10_of_the_rate_per_s": {"ωB97M-V": -0.6, "PBE0-D3(BJ)": 0.1, "r²SCAN-D4": -0.1, "ωB97M(2)": -0.7, "CCSD(T)": -1.0}, "spread_across_methods_in_powers_of_ten": 1.2, "in_ωB97M-V": {"set_by": "the products' parting", "ΔH_kJ_per_mol": 194, "log10_of_the_prefactor_of_exp(−ΔH/RT)_per_s": 20.9}}, "300 °C": {"log10_of_the_rate_per_s": {"ωB97M-V": 3.1, "PBE0-D3(BJ)": 3.7, "r²SCAN-D4": 3.5, "ωB97M(2)": 3.0, "CCSD(T)": 2.7}, "spread_across_methods_in_powers_of_ten": 1.0, "in_ωB97M-V": {"set_by": "the products' parting", "ΔH_kJ_per_mol": 193, "log10_of_the_prefactor_of_exp(−ΔH/RT)_per_s": 20.7}}, "400 °C": {"log10_of_the_rate_per_s": {"ωB97M-V": 5.7, "PBE0-D3(BJ)": 6.2, "r²SCAN-D4": 6.1, "ωB97M(2)": 5.6, "CCSD(T)": 5.4}, "spread_across_methods_in_powers_of_ten": 0.8, "in_ωB97M-V": {"set_by": "the products' parting", "ΔH_kJ_per_mol": 192, "log10_of_the_prefactor_of_exp(−ΔH/RT)_per_s": 20.6}}}, "species": [{"species": "[GaH2(NEt2)]2", "name": "(diethylamido)dihydridogallium dimer", "formula": "C8H24Ga2N2", "spin": "singlet", "starts_relaxed": {"by the learned potential": 80, "by DFT, until clearly higher": 2}, "in_PBE0-D3(BJ)": {"bonds_to_the_centre": [{"ligand": "H", "count": 4, "distances_Å": {"Ga–H": 1.557}, "bond_order": 0.93, "relaxed_force_constant_N_per_m": 221, "ligand's_intrinsic_charge_e": -0.16}, {"ligand": "NEt2", "count": 2, "binds": "bridging", "distances_Å": {"Ga–N": [2.017, 2.017]}, "sum_of_those_bonds'_orders": 1.16, "ligand's_intrinsic_charge_e": -0.17}], "angles_degrees": {"H–Ga–H": [125], "H–Ga–N": [109, 110], "N–Ga–N": [89]}, "distance_between_the_centres_Å": 2.879, "bond_order_between_the_centres": 0.05, "centre's_charge_e": {"intrinsic": 0.49, "Bader": 1.35}, "dipole_moment_D": 0.01, "highest_filled_level_eV": -6.98, "orbital_gap_eV": 6.79, "zero_point_energy_kJ_per_mol": 813.3, "entropy_at_298_K_J_per_mol_K": 550, "strongest_harmonic_infrared_bands_[cm⁻¹,km/mol]": [[706, 500], [732, 194], [1947, 251], [1959, 406], [3128, 201]], "atoms_Å": "Ga 0.000 0.000 0.000; H 1.388 0.457 -0.539; H -0.941 -1.022 -0.707; C -1.096 4.114 0.773; C -0.401 2.881 0.230; N -1.081 1.614 0.545; C -2.468 1.558 0.057; C -2.614 1.762 -1.438; H -2.071 4.275 0.309; H -0.488 4.999 0.575; H -1.238 4.040 1.853; H -0.269 2.976 -0.853; H 0.605 2.820 0.651; H -3.083 2.290 0.592; H -2.865 0.577 0.328; H -3.655 1.620 -1.732; H -2.319 2.766 -1.747; H -2.008 1.042 -1.992; Ga -0.922 1.109 2.491; H -2.311 0.649 3.026; H 0.016 2.132 3.202; C 0.185 -3.002 1.720; C -0.513 -1.771 2.264; N 0.162 -0.502 1.947; C 1.550 -0.441 2.432; C 1.700 -0.645 3.927; H 1.161 -3.160 2.181; H -0.419 -3.889 1.920; H 0.324 -2.928 0.639; H -0.642 -1.866 3.348; H -1.520 -1.712 1.846; H 2.167 -1.171 1.896; H 1.944 0.540 2.161; H 2.741 -0.499 4.219; H 1.409 -1.649 4.237; H 1.093 0.074 4.483"}}, {"species": "GaH2(NEt2)", "name": "(diethylamido)dihydridogallium", "formula": "C4H12GaN", "spin": "singlet", "starts_relaxed": {"by the learned potential": 32, "by DFT, until clearly higher": 3}, "in_PBE0-D3(BJ)": {"bonds_to_the_centre": [{"ligand": "H", "count": 2, "distances_Å": {"Ga–H": 1.547}, "bond_order": 0.94, "relaxed_force_constant_N_per_m": 232, "ligand's_intrinsic_charge_e": -0.15}, {"ligand": "NEt2", "count": 1, "distances_Å": {"Ga–N": 1.811}, "bond_order": 1.09, "relaxed_force_constant_N_per_m": 374, "ligand's_intrinsic_charge_e": -0.25}], "angles_degrees": {"H–Ga–H": [128], "H–Ga–N": [116]}, "centre's_charge_e": {"intrinsic": 0.56, "Bader": 1.28}, "dipole_moment_D": 0.86, "highest_filled_level_eV": -6.33, "orbital_gap_eV": 5.45, "zero_point_energy_kJ_per_mol": 401.1, "entropy_at_298_K_J_per_mol_K": 388, "strongest_harmonic_infrared_bands_[cm⁻¹,km/mol]": [[727, 150], [1228, 95], [2004, 292], [3005, 92], [3125, 124]], "atoms_Å": "Ga 0.000 0.000 0.000; H 0.036 -0.299 -1.518; H 1.100 0.658 0.866; C -3.886 -0.220 0.133; C -2.635 -1.086 0.175; N -1.515 -0.481 0.868; C -1.679 -0.283 2.294; C -1.761 -1.572 3.099; H -4.281 -0.025 1.132; H -3.671 0.741 -0.339; H -4.672 -0.717 -0.439; H -2.885 -2.056 0.624; H -2.320 -1.302 -0.849; H -0.830 0.305 2.652; H -2.571 0.323 2.498; H -0.868 -2.180 2.939; H -2.631 -2.171 2.824; H -1.840 -1.350 4.165"}}], "notes_on_the_results": {"remarks": ["The dimer is bridged by 2 NEt2."]}, "run_times": ["search over shapes, conformers and spins, with the learned potential OrbMol-v2, 2 runs (18 to 36 atoms): 82 to 550 s each on 4 vCPUs (Intel Xeon).", "PBE0-D3(BJ) relaxations and vibrations, in the DFT code (36 atoms): 521 s on 16 vCPUs (AMD EPYC).", "single points in four functionals, with PBE0's charges and bond orders, in the DFT code (36 atoms): 288 s on 16 vCPUs (AMD EPYC).", "PBE0-D3(BJ) relaxations and vibrations, in the DFT code (18 atoms): 231 s on 8 vCPUs (AMD EPYC).", "single points in four functionals, with PBE0's charges and bond orders, in the DFT code (18 atoms): 97 s on 8 vCPUs (AMD EPYC).", "CCSD(T) in a triple-zeta basis, and MP2 in a quadruple-zeta one, in the DFT code (36 atoms): 78 s on one H200.", "CCSD(T) in a triple-zeta basis, and MP2 in a quadruple-zeta one, in the DFT code (18 atoms): 182 s on 16 vCPUs (AMD EPYC)."]}